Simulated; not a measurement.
{"pair": "Os–Au", "atomic_numbers": [76, 79], "series": ["Short-range repulsion between Os and another atom", "Short-range repulsion between Au and another atom"], "about": "The energy of two neutral atoms as they're pushed together, over that of the separate atoms in the same method. It sets how an ion scatters and slows in plasma etching, sputtering and implantation. Each value is that of the lowest electronic state found with the nuclei at rest. A real collision can be too fast to stay in that state, and can eject electrons, and in a solid the neighbours change the last few eV.", "method": "All-electron calculations in PySCF, spin-unrestricted, with scalar relativity (spin-free X2C), Gaussian nuclei, density fitting and no spin–orbit coupling. The basis is Dyall's uncontracted all-electron triple-zeta one, to which we added even-tempered diffuse functions, and d and f functions in its gaps. It has no counterpoise correction. Of the functionals, r²SCAN is the main one, and only ωB97M-V has a term for dispersion.", "search": "At each distance r²SCAN searched the spins and the numbers of filled σ, π, δ and φ orbitals, in the like double-zeta basis, with real orbitals and the symmetry C2v. It moved one electron at a time, tried the neighbouring distances' configurations and orbitals, and tried opposite spins on the two atoms. The other methods ranked up to twelve of its configurations within 2 eV of its lowest, in that basis. Its own lowest few and each of theirs were then run in the triple-zeta basis, where each method gives its lowest. They all start from r²SCAN's orbitals, so they can miss a state that it puts higher or lacks, as where Hartree–Fock would part the two spins further, or slide into another of the same symmetry. No solution's stability was tested, so one may be a saddle point, and too high. For each free atom, up to eight within 2 eV were run in every method. A d-block atom was also run from every high-spin filling of its s and d orbitals, and of their hybrids. Under about 100 eV, Hartree–Fock then made a like search of its own for the pair, and gives the lower of its two results. MP2 and CCSD(T) weren't run on that search's states.", "correlated_methods": "CCSD(T) is unrestricted MP2 in the triple-zeta basis, plus the difference between CCSD(T) and MP2 in the double-zeta one, without its highest empty orbitals. For the pair it's the lowest over the configurations that are lowest in r²SCAN, ωB97M-V or MP2. A run with an amplitude over 0.6 has broken down, and isn't counted, for the pair or for an atom. CCSD(T) also needs the same Hartree–Fock determinant in both bases. So under 100 eV it isn't given where a jump in the difference between their MP2 correlation energies suggests otherwise, as at about 0.2% of points. MP2 and CCSD(T) correlate the outer 19 of the 155 electrons, and are given only at distances where a gap still lies between those and the rest. In MP2 tests of four heavy pairs that freeze shallow shells, that raised the repulsion by up to 4% at 20 to 110 eV, and by up to 16% at a few eV.", "formulas": "ZBL, Kr–C and Molière aren't calculations of this pair. They're the general screened Coulomb formulas that simulators of sputtering and implantation use, with the last two on Firsov's screening length, as in SDTrimSP's manual (Mutzke et al., report IPP 2019-02).", "numerical_checks": "A sample of 89 pairs was searched again, about twice as widely. Atoms with open d shells are the hardest to search, and there is one such atom in 39 of those pairs, and two in 14. Of the sample's 1845 distances, the second search was over 0.05 eV lower at 5 (at worst by 0.08 eV, for Mg–La at 2.2 Å, or 4% of its energy of 2.11 eV), and the first at 4 (at worst by 0.12 eV, for Br–Zr at 2 Å, or 7.1% of its energy of -1.67 eV). At 24 test geometries of 12 pairs, a much finer grid, exact integrals on the same density, and dropping fewer nearly dependent functions each moved r²SCAN's repulsion by at most 0.004 eV, and at most 0.7%.", "lab_check": "This sort of pair hasn't been checked against measurements, which we have only for pairs of noble gases. Pairs of noble gases missed our check against 26 curves of 14 pairs, which were fitted to the scattering of fast beams between 1954 and 1974, and mostly come from one review (Leonas, Sov. Phys. Usp. 15, 266 (1973)). At the middles of those curves, from 0.4 to 78 eV, r²SCAN's closest approach is off by a mean 5.4% (the mark was 5%, the signed mean is +3.7% and the worst 13%), CCSD(T)'s by 5.4% and the ZBL formula's by 9.7%. In its changes between pairs, of a mean 0.61 Å, r²SCAN is off by 21% (the mark was a third), with the right sign in 219 of the 222 over 0.1 Å.", "doubts": ["All the methods lack spin–orbit coupling, which is strong in Os. In rough tests of six pairs with W, Pt, Pb or Bi (smeared r²SCAN without spin, in the double-zeta basis), it raised the repulsion by 8 to 48% at 2 to 5 eV, and moved it by up to 5% near 35 eV, and by at most 0.6% over 200 eV. So the last few eV are probably too low, and the free atom's spin needn't be the real one's.", "Some of these results are doubtful; see the notes after them."], "free_atoms_in_r²SCAN": {"Os": {"spin": 4, "highest_filled_level_eV": -5.02}, "Au": {"spin": 1, "highest_filled_level_eV": -6.33}}, "energies_eV": [{"distance_Å": 0.45, "r²SCAN": 7873.7, "LDA": 7854.1, "PBE0": 7867.8, "ωB97M-V": 7872.0, "Hartree–Fock": 7878.3, "MP2": 7873.0, "CCSD(T)": 7874.1, "ZBL": 9160.0, "Kr–C": 7471.9, "Molière": 9609.0}, {"distance_Å": 0.5, "r²SCAN": 5484.9, "LDA": 5468.9, "PBE0": 5480.3, "ωB97M-V": 5483.6, "Hartree–Fock": 5487.8, "MP2": 5484.4, "ZBL": 6554.9, "Kr–C": 5257.6, "Molière": 6948.4}, {"distance_Å": 0.6, "r²SCAN": 2810.3, "LDA": 2799.5, "PBE0": 2807.6, "ωB97M-V": 2809.9, "Hartree–Fock": 2811.6, "ZBL": 3539.1, "Kr–C": 2746.5, "Molière": 3747.6}, {"distance_Å": 0.7, "r²SCAN": 1555.3, "LDA": 1547.5, "PBE0": 1553.8, "ωB97M-V": 1555.5, "Hartree–Fock": 1557.2, "ZBL": 2015.1, "Kr–C": 1512.1, "Molière": 2081.6}, {"distance_Å": 0.8, "r²SCAN": 897.1, "LDA": 891.1, "PBE0": 896.3, "ωB97M-V": 897.7, "Hartree–Fock": 899.7, "ZBL": 1194.4, "Kr–C": 863.4, "Molière": 1180.7}, {"distance_Å": 0.9, "r²SCAN": 532.5, "LDA": 527.9, "PBE0": 532.1, "ωB97M-V": 533.2, "Hartree–Fock": 535.3, "ZBL": 731.4, "Kr–C": 505.8, "Molière": 680.4}, {"distance_Å": 1.0, "r²SCAN": 323.6, "LDA": 319.8, "PBE0": 323.4, "ωB97M-V": 324.2, "Hartree–Fock": 326.4, "MP2": 325.2, "CCSD(T)": 325.7, "ZBL": 460.5, "Kr–C": 301.8, "Molière": 397.0}, {"distance_Å": 1.1, "r²SCAN": 200.1, "LDA": 196.8, "PBE0": 200.0, "ωB97M-V": 200.8, "Hartree–Fock": 203.1, "MP2": 201.4, "CCSD(T)": 202.0, "ZBL": 297.1, "Kr–C": 182.6, "Molière": 234.0}, {"distance_Å": 1.2, "r²SCAN": 125.4, "LDA": 122.4, "PBE0": 125.4, "ωB97M-V": 126.1, "Hartree–Fock": 128.8, "MP2": 126.2, "CCSD(T)": 127.1, "ZBL": 196.0, "Kr–C": 111.7, "Molière": 139.1}, {"distance_Å": 1.3, "r²SCAN": 79.21, "LDA": 76.14, "PBE0": 79.4, "ωB97M-V": 79.92, "Hartree–Fock": 83.43, "MP2": 79.75, "CCSD(T)": 80.66, "ZBL": 132.0, "Kr–C": 68.85, "Molière": 83.22}, {"distance_Å": 1.4, "r²SCAN": 50.07, "LDA": 47.2, "PBE0": 50.42, "ωB97M-V": 50.99, "Hartree–Fock": 55.02, "MP2": 50.33, "CCSD(T)": 51.46, "ZBL": 90.42, "Kr–C": 42.74, "Molière": 50.1}, {"distance_Å": 1.5, "r²SCAN": 31.4, "LDA": 28.87, "PBE0": 31.88, "ωB97M-V": 32.6, "Hartree–Fock": 36.62, "MP2": 31.57, "CCSD(T)": 32.78, "ZBL": 62.96, "Kr–C": 26.68, "Molière": 30.32}, {"distance_Å": 1.6, "r²SCAN": 19.27, "LDA": 17.1, "PBE0": 19.83, "ωB97M-V": 20.56, "Hartree–Fock": 24.51, "MP2": 19.56, "CCSD(T)": 20.67, "ZBL": 44.47, "Kr–C": 16.73, "Molière": 18.43}, {"distance_Å": 1.8, "r²SCAN": 6.032, "LDA": 4.576, "PBE0": 6.869, "ωB97M-V": 7.507, "Hartree–Fock": 10.11, "MP2": 6.427, "CCSD(T)": 7.337, "ZBL": 22.98, "Kr–C": 6.658, "Molière": 6.885}, {"distance_Å": 2.0, "r²SCAN": 0.466, "LDA": -0.638, "PBE0": 1.156, "ωB97M-V": 1.714, "Hartree–Fock": 3.56, "MP2": 1.099, "CCSD(T)": 1.573, "ZBL": 12.33, "Kr–C": 2.684, "Molière": 2.604}, {"distance_Å": 2.2, "r²SCAN": -1.764, "LDA": -2.475, "PBE0": -1.147, "ωB97M-V": -0.616, "Hartree–Fock": 0.728, "MP2": -1.216, "CCSD(T)": -0.856, "ZBL": 6.794, "Kr–C": 1.093, "Molière": 0.995}, {"distance_Å": 2.4, "r²SCAN": -2.369, "LDA": -2.919, "PBE0": -1.839, "ωB97M-V": -1.423, "Hartree–Fock": -0.418, "MP2": -1.913, "CCSD(T)": -1.639, "ZBL": 3.82, "Kr–C": 0.449, "Molière": 0.383}], "closest_approach": {"about": "The turning point of a head-on collision with that energy in the centre-of-mass frame, by interpolating each method's energies.", "values": [{"energy_eV": 1, "distance_Å": {"r²SCAN": 1.97, "LDA": 1.913, "PBE0": 2.009, "ωB97M-V": 2.044, "Hartree–Fock": 2.172, "MP2": 2.006, "CCSD(T)": 2.033, "ZBL": 2.884, "Kr–C": 2.22, "Molière": 2.199}, "formulas'_errors_in_%_of_r²SCAN's_distance": {"ZBL": 46.4, "Kr–C": 12.7, "Molière": 11.6}, "of_the_methods_but_Hartree–Fock": {"spread_in_%_of_r²SCAN's_distance": 6.6, "against_ZBL": "all stop the atoms closer together"}}, {"energy_eV": 3, "distance_Å": {"r²SCAN": 1.887, "LDA": 1.844, "PBE0": 1.914, "ωB97M-V": 1.937, "Hartree–Fock": 2.028, "MP2": 1.908, "CCSD(T)": 1.932, "ZBL": 2.486, "Kr–C": 1.975, "Molière": 1.971}, "formulas'_errors_in_%_of_r²SCAN's_distance": {"ZBL": 31.7, "Kr–C": 4.7, "Molière": 4.5}, "of_the_methods_but_Hartree–Fock": {"spread_in_%_of_r²SCAN's_distance": 5.0, "against_ZBL": "all stop the atoms closer together"}}, {"energy_eV": 10, "distance_Å": {"r²SCAN": 1.72, "LDA": 1.691, "PBE0": 1.734, "ωB97M-V": 1.747, "Hartree–Fock": 1.802, "MP2": 1.725, "CCSD(T)": 1.744, "ZBL": 2.069, "Kr–C": 1.711, "Molière": 1.724}, "formulas'_errors_in_%_of_r²SCAN's_distance": {"ZBL": 20.3, "Kr–C": -0.5, "Molière": 0.2}, "of_the_methods_but_Hartree–Fock": {"spread_in_%_of_r²SCAN's_distance": 3.2, "against_ZBL": "all stop the atoms closer together"}}, {"energy_eV": 30, "distance_Å": {"r²SCAN": 1.51, "LDA": 1.492, "PBE0": 1.513, "ωB97M-V": 1.518, "Hartree–Fock": 1.55, "MP2": 1.511, "CCSD(T)": 1.52, "ZBL": 1.718, "Kr–C": 1.475, "Molière": 1.502}, "formulas'_errors_in_%_of_r²SCAN's_distance": {"ZBL": 13.8, "Kr–C": -2.3, "Molière": -0.5}, "of_the_methods_but_Hartree–Fock": {"spread_in_%_of_r²SCAN's_distance": 1.8, "against_ZBL": "all stop the atoms closer together"}}, {"energy_eV": 100, "distance_Å": {"r²SCAN": 1.249, "LDA": 1.243, "PBE0": 1.249, "ωB97M-V": 1.251, "Hartree–Fock": 1.258, "MP2": 1.251, "CCSD(T)": 1.253, "ZBL": 1.373, "Kr–C": 1.223, "Molière": 1.264}, "formulas'_errors_in_%_of_r²SCAN's_distance": {"ZBL": 9.9, "Kr–C": -2.1, "Molière": 1.2}, "of_the_methods_but_Hartree–Fock": {"spread_in_%_of_r²SCAN's_distance": 0.8, "against_ZBL": "all stop the atoms closer together"}}, {"energy_eV": 300, "distance_Å": {"r²SCAN": 1.016, "LDA": 1.013, "PBE0": 1.015, "ωB97M-V": 1.016, "Hartree–Fock": 1.017, "MP2": 1.017, "CCSD(T)": 1.018, "ZBL": 1.098, "Kr–C": 1.001, "Molière": 1.053}, "formulas'_errors_in_%_of_r²SCAN's_distance": {"ZBL": 8.1, "Kr–C": -1.4, "Molière": 3.7}, "of_the_methods_but_Hartree–Fock": {"spread_in_%_of_r²SCAN's_distance": 0.5, "against_ZBL": "all stop the atoms closer together"}}, {"energy_eV": 1000, "distance_Å": {"r²SCAN": 0.78, "LDA": 0.779, "PBE0": 0.78, "ωB97M-V": 0.78, "Hartree–Fock": 0.78, "ZBL": 0.836, "Kr–C": 0.773, "Molière": 0.83}, "formulas'_errors_in_%_of_r²SCAN's_distance": {"ZBL": 7.1, "Kr–C": -0.8, "Molière": 6.4}, "of_the_methods_but_Hartree–Fock": {"spread_in_%_of_r²SCAN's_distance": 0.2, "against_ZBL": "all stop the atoms closer together"}}, {"energy_eV": 3000, "distance_Å": {"r²SCAN": 0.59, "LDA": 0.589, "PBE0": 0.589, "ωB97M-V": 0.59, "Hartree–Fock": 0.59, "ZBL": 0.629, "Kr–C": 0.586, "Molière": 0.637}, "formulas'_errors_in_%_of_r²SCAN's_distance": {"ZBL": 6.6, "Kr–C": -0.6, "Molière": 8.1}, "of_the_methods_but_Hartree–Fock": {"spread_in_%_of_r²SCAN's_distance": 0.1, "against_ZBL": "all stop the atoms closer together"}}]}, "momentum_transfer_cross_section": {"about": "The classical scattering integral of 1 − cos θ over the impact area, at that energy in the centre-of-mass frame, by our own quadrature. A calculated curve counts only where it's positive, so the pair's attraction is left out. The nuclear stopping is the energy that the moving atom loses to one at rest, integrated over the impact area, and so is that area times half its loss in a head-on collision. It's for the elements' mean masses, and leaves out electronic stopping.", "values": [{"energy_eV": 100, "area_Å²": {"r²SCAN": 5.55, "LDA": 5.47, "PBE0": 5.55, "ωB97M-V": 5.56, "Hartree–Fock": 5.67, "MP2": 5.55, "CCSD(T)": 5.58, "ZBL": 6.75, "Kr–C": 5.24, "Molière": 5.54}, "formulas'_errors_in_%_of_r²SCAN's_area": {"ZBL": 21.6, "Kr–C": -5.5, "Molière": -0.1}, "nuclear_stopping": {"Os on Au": {"energy_in_the_laboratory_eV": 197, "eV_Å²": {"r²SCAN": 545.0, "ZBL": 663.0}}, "Au on Os": {"energy_in_the_laboratory_eV": 204, "eV_Å²": {"r²SCAN": 564.0, "ZBL": 687.0}}}}, {"energy_eV": 300, "area_Å²": {"r²SCAN": 3.73, "LDA": 3.71, "PBE0": 3.73, "ωB97M-V": 3.73, "Hartree–Fock": 3.74, "MP2": 3.74, "CCSD(T)": 3.75, "ZBL": 4.38, "Kr–C": 3.59, "Molière": 3.92}, "formulas'_errors_in_%_of_r²SCAN's_area": {"ZBL": 17.2, "Kr–C": -3.8, "Molière": 5.0}, "nuclear_stopping": {"Os on Au": {"energy_in_the_laboratory_eV": 590, "eV_Å²": {"r²SCAN": 1100.0, "ZBL": 1290.0}}, "Au on Os": {"energy_in_the_laboratory_eV": 611, "eV_Å²": {"r²SCAN": 1140.0, "ZBL": 1340.0}}}}, {"energy_eV": 1000, "area_Å²": {"r²SCAN": 2.26, "LDA": 2.25, "PBE0": 2.26, "ωB97M-V": 2.26, "Hartree–Fock": 2.26, "ZBL": 2.59, "Kr–C": 2.21, "Molière": 2.51}, "formulas'_errors_in_%_of_r²SCAN's_area": {"ZBL": 14.9, "Kr–C": -2.1, "Molière": 11.2}, "nuclear_stopping": {"Os on Au": {"energy_in_the_laboratory_eV": 1966, "eV_Å²": {"r²SCAN": 2220.0, "ZBL": 2550.0}}, "Au on Os": {"energy_in_the_laboratory_eV": 2035, "eV_Å²": {"r²SCAN": 2300.0, "ZBL": 2640.0}}}}, {"energy_eV": 3000, "area_Å²": {"r²SCAN": 1.33, "LDA": 1.33, "PBE0": 1.33, "ωB97M-V": 1.33, "Hartree–Fock": 1.33, "ZBL": 1.51, "Kr–C": 1.31, "Molière": 1.54}, "formulas'_errors_in_%_of_r²SCAN's_area": {"ZBL": 14.0, "Kr–C": -1.3, "Molière": 15.9}, "nuclear_stopping": {"Os on Au": {"energy_in_the_laboratory_eV": 5897, "eV_Å²": {"r²SCAN": 3910.0, "ZBL": 4460.0}}, "Au on Os": {"energy_in_the_laboratory_eV": 6106, "eV_Å²": {"r²SCAN": 4050.0, "ZBL": 4620.0}}}}]}, "electronic_states": {"about": "In r²SCAN. The screening is the energy as a share of the bare nuclei's repulsion. The spin is the excess of electrons with one spin over those with the other, or 2S. Where S² is well over S(S + 1), the determinant mixes several spin states, and its spin needn't be the true ground state's. Other methods' spins are given where their lowest configuration's differs. A dipole is positive if the second atom's end is. The next configuration's energy is over the lowest's, and is given only where one that was run lies within 1 eV. It has to differ in its numbers of σ, π, δ or φ electrons, or of doubly filled orbitals.", "values": [{"distance_Å": 0.45, "screening": 0.041, "electrons": "51 σ, 64 π, 32 δ, 8 φ", "spin": 1, "S²": 0.76, "highest_filled_level_eV": -3.46, "dipole_D": 0.22, "next_configuration_eV": 0.3, "starts_tried": 12}, {"distance_Å": 0.5, "screening": 0.0317, "electrons": "51 σ, 64 π, 32 δ, 8 φ", "spin": 1, "S²": 0.75, "highest_filled_level_eV": -3.95, "dipole_D": -1.46, "next_configuration_eV": 0.49, "starts_tried": 16}, {"distance_Å": 0.6, "screening": 0.0195, "electrons": "51 σ, 64 π, 32 δ, 8 φ", "spin": 1, "S²": 0.75, "highest_filled_level_eV": -4.55, "dipole_D": -3.29, "spin_in_other_methods": {"Hartree–Fock": 3}, "next_configuration_eV": 0.29, "starts_tried": 19}, {"distance_Å": 0.7, "screening": 0.0126, "electrons": "53 σ, 62 π, 32 δ, 8 φ", "spin": 3, "S²": 3.76, "highest_filled_level_eV": -5.12, "dipole_D": -2.37, "spin_in_other_methods": {"LDA": 1}, "next_configuration_eV": 0.22, "starts_tried": 24}, {"distance_Å": 0.8, "screening": 0.0083, "electrons": "53 σ, 62 π, 32 δ, 8 φ", "spin": 3, "S²": 3.76, "highest_filled_level_eV": -5.13, "dipole_D": -1.42, "next_configuration_eV": 0.59, "starts_tried": 24}, {"distance_Å": 0.9, "screening": 0.00554, "electrons": "53 σ, 62 π, 32 δ, 8 φ", "spin": 3, "S²": 3.76, "highest_filled_level_eV": -5.17, "dipole_D": -1.06, "next_configuration_eV": 0.93, "starts_tried": 20}, {"distance_Å": 1.0, "screening": 0.00374, "electrons": "53 σ, 62 π, 32 δ, 8 φ", "spin": 3, "S²": 3.76, "highest_filled_level_eV": -5.32, "dipole_D": -1.01, "starts_tried": 18}, {"distance_Å": 1.1, "screening": 0.00255, "electrons": "53 σ, 62 π, 32 δ, 8 φ", "spin": 3, "S²": 3.76, "highest_filled_level_eV": -5.34, "dipole_D": -1.14, "next_configuration_eV": 0.89, "starts_tried": 17}, {"distance_Å": 1.2, "screening": 0.00174, "electrons": "53 σ, 62 π, 32 δ, 8 φ", "spin": 3, "S²": 3.76, "highest_filled_level_eV": -4.98, "dipole_D": -1.51, "next_configuration_eV": 0.28, "starts_tried": 17}, {"distance_Å": 1.3, "screening": 0.00119, "electrons": "54 σ, 61 π, 32 δ, 8 φ", "spin": 1, "S²": 0.76, "highest_filled_level_eV": -4.6, "dipole_D": 0.38, "spin_in_other_methods": {"Hartree–Fock": 3, "MP2": 3}, "next_configuration_eV": 0.16, "starts_tried": 17}, {"distance_Å": 1.4, "screening": 0.000811, "electrons": "54 σ, 61 π, 32 δ, 8 φ", "spin": 1, "S²": 0.76, "highest_filled_level_eV": -4.36, "dipole_D": 0.29, "spin_in_other_methods": {"Hartree–Fock": 3}, "next_configuration_eV": 0.16, "starts_tried": 15}, {"distance_Å": 1.5, "screening": 0.000545, "electrons": "53 σ, 62 π, 32 δ, 8 φ", "spin": 3, "S²": 3.76, "highest_filled_level_eV": -4.23, "dipole_D": -0.83, "spin_in_other_methods": {"LDA": 1, "MP2": 1, "CCSD(T)": 1}, "next_configuration_eV": 0.08, "starts_tried": 18}, {"distance_Å": 1.6, "screening": 0.000357, "electrons": "53 σ, 62 π, 32 δ, 8 φ", "spin": 3, "S²": 3.77, "highest_filled_level_eV": -4.23, "dipole_D": -0.15, "next_configuration_eV": 0.28, "starts_tried": 21}, {"distance_Å": 1.8, "screening": 0.000126, "electrons": "54 σ, 62 π, 31 δ, 8 φ", "spin": 3, "S²": 3.79, "highest_filled_level_eV": -4.28, "dipole_D": 0.58, "spin_in_other_methods": {"Hartree–Fock": 5}, "next_configuration_eV": 0.37, "starts_tried": 24}, {"distance_Å": 2.0, "screening": 1.08e-05, "electrons": "54 σ, 62 π, 31 δ, 8 φ", "spin": 5, "S²": 8.78, "highest_filled_level_eV": -4.54, "dipole_D": -0.3, "spin_in_other_methods": {"LDA": 3, "ωB97M-V": 3, "CCSD(T)": 3}, "next_configuration_eV": 0.0, "starts_tried": 22}, {"distance_Å": 2.2, "screening": -4.49e-05, "electrons": "54 σ, 62 π, 31 δ, 8 φ", "spin": 5, "S²": 8.78, "highest_filled_level_eV": -4.91, "dipole_D": -0.73, "spin_in_other_methods": {"LDA": 3, "ωB97M-V": 3}, "next_configuration_eV": 0.16, "starts_tried": 27}, {"distance_Å": 2.4, "screening": -6.58e-05, "electrons": "54 σ, 62 π, 31 δ, 8 φ", "spin": 5, "S²": 8.78, "highest_filled_level_eV": -5.15, "dipole_D": -1.23, "spin_in_other_methods": {"LDA": 3, "ωB97M-V": 3}, "next_configuration_eV": 0.2, "starts_tried": 29}]}, "convergence_with_the_basis": [{"distance_Å": 0.6, "r²SCAN_eV": {"double_zeta": 2845.2, "triple_zeta": 2810.3, "quadruple_zeta": 2802.7}, "triple_over_quadruple_in_%": 0.3}, {"distance_Å": 1.0, "r²SCAN_eV": {"double_zeta": 330.2, "triple_zeta": 323.6, "quadruple_zeta": 319.9}, "triple_over_quadruple_in_%": 1.2}, {"distance_Å": 1.5, "r²SCAN_eV": {"double_zeta": 32.59, "triple_zeta": 31.4, "quadruple_zeta": 31.11}, "triple_over_quadruple_in_%": 0.9}, {"distance_Å": 1.8, "r²SCAN_eV": {"double_zeta": 6.411, "triple_zeta": 6.032, "quadruple_zeta": 5.965}, "triple_over_quadruple_in_%": 1.1}], "against_VASP": {"about": "How close VASP's PAW files can come. These are other runs than those above: r²SCAN without spin and with Fermi smearing of 0.3 eV, for the pair and its atoms, so that both codes treat spin and occupations alike. The values are free energies. VASP had its PBE-made files, a cubic box of 11 Å and the stated cutoff. Its error is against PySCF with all electrons, and includes those of its frozen cores, its overlapping spheres, its cutoff and its box, and that of PySCF's basis. The box's reached 3.5% in tests with Cs, at 3 eV. VASP's error is given as a percentage only where the all-electron repulsion is over 3 eV. A null is a run that didn't converge or finish, as VASP's may not where its spheres overlap far.", "values": [{"distance_Å": 1.2, "all_electrons_eV": 123.7, "VASP_eV": {"Os and Au at 400 eV": 62.24, "Os_pv and Au at 400 eV": 90.05, "Os_sv_GW and Au_sv_GW at 900 eV": 141.6}, "error_in_%": {"Os and Au at 400 eV": -49.7, "Os_pv and Au at 400 eV": -27.2, "Os_sv_GW and Au_sv_GW at 900 eV": 14.5}}, {"distance_Å": 1.3, "all_electrons_eV": 77.23, "VASP_eV": {"Os and Au at 400 eV": 43.33, "Os_pv and Au at 400 eV": 61.57, "Os_sv_GW and Au_sv_GW at 900 eV": 87.23}, "error_in_%": {"Os and Au at 400 eV": -43.9, "Os_pv and Au at 400 eV": -20.3, "Os_sv_GW and Au_sv_GW at 900 eV": 13.0}}, {"distance_Å": 1.4, "all_electrons_eV": 48.03, "VASP_eV": {"Os and Au at 400 eV": 30.66, "Os_pv and Au at 400 eV": 42.05, "Os_sv_GW and Au_sv_GW at 900 eV": 52.87}, "error_in_%": {"Os and Au at 400 eV": -36.2, "Os_pv and Au at 400 eV": -12.4, "Os_sv_GW and Au_sv_GW at 900 eV": 10.1}}, {"distance_Å": 1.5, "all_electrons_eV": 29.42, "VASP_eV": {"Os and Au at 400 eV": 21.31, "Os_pv and Au at 400 eV": 28.03, "Os_sv_GW and Au_sv_GW at 900 eV": 31.64}, "error_in_%": {"Os and Au at 400 eV": -27.6, "Os_pv and Au at 400 eV": -4.7, "Os_sv_GW and Au_sv_GW at 900 eV": 7.6}}, {"distance_Å": 1.6, "all_electrons_eV": 17.45, "VASP_eV": {"Os and Au at 400 eV": 13.94, "Os_pv and Au at 400 eV": 17.77, "Os_sv_GW and Au_sv_GW at 900 eV": 18.53}, "error_in_%": {"Os and Au at 400 eV": -20.1, "Os_pv and Au at 400 eV": 1.8, "Os_sv_GW and Au_sv_GW at 900 eV": 6.2}}, {"distance_Å": 1.8, "all_electrons_eV": 4.625, "VASP_eV": {"Os and Au at 400 eV": 4.008, "Os_pv and Au at 400 eV": 5.164, "Os_sv_GW and Au_sv_GW at 900 eV": 4.92}, "error_in_%": {"Os and Au at 400 eV": -13.3, "Os_pv and Au at 400 eV": 11.7, "Os_sv_GW and Au_sv_GW at 900 eV": 6.4}}, {"distance_Å": 2.0, "all_electrons_eV": -0.708, "VASP_eV": {"Os and Au at 400 eV": -0.799, "Os_pv and Au at 400 eV": -0.499, "Os_sv_GW and Au_sv_GW at 900 eV": -0.62}}, {"distance_Å": 2.2, "all_electrons_eV": -2.65, "VASP_eV": {"Os and Au at 400 eV": -2.624, "Os_pv and Au at 400 eV": -2.562, "Os_sv_GW and Au_sv_GW at 900 eV": -2.606}}, {"distance_Å": 2.4, "all_electrons_eV": -3.066, "VASP_eV": {"Os and Au at 400 eV": -3.027, "Os_pv and Au at 400 eV": -3.012, "Os_sv_GW and Au_sv_GW at 900 eV": -3.029}}]}, "notes_on_the_results": {"doubts": ["CCSD(T) gave no result at 0.5 Å, as it or its Hartree–Fock run didn't converge, or its frozen orbitals had no gap above them in the smaller basis.", "At 2 Å a coupled-cluster amplitude is over 0.25, so one determinant describes the pair poorly, and MP2 and CCSD(T) are less sure there."]}, "run_times": ["a free atom's levels in PySCF, in r²SCAN and then Hartree–Fock, to choose its frozen core, 2 runs (1 atoms): 20 to 28 s each on 16 vCPUs (AMD EPYC).", "all-electron runs of a free atom in PySCF: a search of its configurations in r²SCAN, and then LDA, PBE0, ωB97M-V, Hartree–Fock, MP2 and CCSD(T), 2 runs (1 atoms): 216 to 340 s each on 16 vCPUs (AMD EPYC, Intel Xeon).", "all-electron runs of the pair at each distance in PySCF: a search of its configurations in r²SCAN, and then LDA, PBE0, ωB97M-V, Hartree–Fock, MP2 and CCSD(T) (2 atoms): 19,383 s on 32 vCPUs (Intel Xeon).", "a search of the pair's configurations, in all-electron Hartree–Fock in PySCF (2 atoms): 12,032 s on 32 vCPUs (AMD EPYC).", "all-electron runs of a free atom in PySCF, from each high-spin filling of its s and d orbitals: r²SCAN, LDA, PBE0, ωB97M-V, Hartree–Fock, MP2 and CCSD(T), 2 runs (1 atoms): 109 to 631 s each on 16 vCPUs (AMD EPYC).", "all-electron r²SCAN single points without spin in PySCF, of the pair and its atoms (2 atoms): 647 s on 16 vCPUs (AMD EPYC)."]}